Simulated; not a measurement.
{"formula": "Si5O(PO4)6", "space_group": "R-3", "property": "lattice thermal conductivity", "of": {"temperature_K": 300}, "method": {"name": "the phonons' Boltzmann equation with three-phonon, four-phonon and isotope scattering, and wave-like tunnelling between branches, on forces from r²SCAN", "program": "The DFT code, phono3py 4.13 and FourPhonon 1.3, with our own scripts for the force constants", "known_error": "Our test against measurement left out runs that failed such a check."}, "notes": ["The crystal is taken as perfectly ordered, and any mixing of its elements on one kind of site, as in a solid solution, would usually lower the conductivity, and greatly if their masses differ widely.", "An element's sites are numbered in the order in which the structure lists them.", "Wavevectors q are in the reciprocal axes of the conventional cell.", "The remaining notes are on the crystal's structure and ground state.", "The gap in r²SCAN is typically 20 to 30% too narrow, by our tests."], "caution": "Some of these results are doubtful; see the notes after them.", "structure": {"cell": {"a": 7.868, "c": 24.196}, "sites": [["Si", "3a", 0, 0, 0], ["Si", "6c", 0, 0, 0.1799], ["Si", "6c", 0, 0, 0.4342], ["P", "18f", 0.0191, 0.2856, 0.9075], ["O", "3b", 0, 0, 0.5], ["O", "18f", 0.0206, 0.8188, 0.4101], ["O", "18f", 0.0647, 0.2092, 0.9593], ["O", "18f", 0.0804, 0.8742, 0.7783], ["O", "18f", 0.0828, 0.87, 0.1374]], "relaxed_in": "r²SCAN", "starting_structure": "a calculated one from the Materials Project"}, "values": {"conductivity_W_per_m_K": null}, "ground_state": {"method": "r²SCAN", "program": "dft", "energy_above_hull_meV_per_atom": 0, "magnetic_order": "none"}, "notes_on_the_results": {"notes": ["The conductivity isn't settled, since the mesh of phonons is too coarse for it.", "The solution itself came to 9.31 W/(m K), as a mean over directions. That and the figures below may be far off, and count as no values. The force constants were fitted to the forces in 48 randomly displaced supercells, with Born charges found by perturbation theory with r²SCAN.", "By direction, the solution came to 9.79 W/(m K) in the plane of a and b, and 8.36 along c. These values by direction aren't settled, since the mesh of phonons is too coarse for them.", "The heat capacity is 1.99 MJ/(m³ K). In displacements as large as classical thermal motion's, the cubic forces are 12% of the harmonic ones. The strongest bonds set that figure, which says little of a loosely held atom. Over all the modes, most of which carry little heat, the phonons' widths are on average 1.0% of their frequencies. Four-phonon collisions make 10% of the scattering of those that carry the heat.", "Half of the heat is carried by phonons below 64 cm⁻¹, and nine tenths below 251, in a spectrum that reaches 1340 and whose widest gap runs from 816 to 1020. Half is carried by free paths of over 100 nm, in modes that hold 0.37% of the heat capacity. Half is carried by phonons that are faster than 4.6 km/s, and half by those that live longer than 21 ps. These medians follow whichever modes still carry the heat, so more scattering can raise them.", "By frequency, in steps of 50 cm⁻¹ from zero, the shares of the heat are 24, 46, 11, 5, 3, 3, 2 and 1%, with 4% above 400. By branch, counted from the lowest at each wavevector, the first 6 carry 18, 37, 20, 1, 1 and 1%, and the other 102 together 20%.", "These are the 8 modes with the largest shares of the heat on this mesh of 225 wavevectors, each with its number of equivalent wavevectors, its frequency, speed and lifetime, and their joint share: branch 2 at q = (1/5, 0, 0), ×6, 54 cm⁻¹, 5.4 km/s, 54 ps, 10.0%; branch 2 at q = (1/5, 0, 1/3), ×6, 56 cm⁻¹, 5.1 km/s, 48 ps, 6.5%; branch 2 at q = (0, 1/5, 1/3), ×6, 57 cm⁻¹, 5.1 km/s, 46 ps, 6.3%; branch 3 at q = (0, 0, 1/3), ×2, 40 cm⁻¹, 8.2 km/s, 94 ps, 5.3%; branch 1 at q = (1/5, 0, 0), ×6, 46 cm⁻¹, 4.6 km/s, 39 ps, 5.2%; branch 3 at q = (0, 1/5, 1/3), ×6, 83 cm⁻¹, 7.0 km/s, 16 ps, 4.0%; branch 2 at q = (0, 0, 1/3), ×2, 22 cm⁻¹, 4.8 km/s, 170 ps, 3.3%; branch 1 at q = (0, 0, 1/3), ×2, 22 cm⁻¹, 4.8 km/s, 170 ps, 3.3%. The modes nearest Γ also stand for the longer waves that the mesh misses, so their shares, and those of the lowest frequencies, depend on the mesh.", "It would be 12% higher without four-phonon scattering, the same with one isotope of each element, and the same by relaxation times, which treat every collision as resisting the flow. Tunnelling between modes gives 7% of it, or 0.66 W/(m K), which is left out of the shares of the heat above. Our own correction for the longest sound waves, which phono3py's mesh samples poorly, gives 15% of the conductivity. In grains of 100 nm, whose walls scatter every phonon, it is 5.02 W/(m K), or 54% as much. Of the heat in those grains, tunnelling aside, half is carried below 104 cm⁻¹ and nine tenths below 351, and the lowest three branches carry 55%. Tunnelling isn't calculated again for the mean values without four-phonon scattering, with one isotope of each element and in grains, but is held at 0.66 W/(m K).", "By the fitted force constants, the lowest optical mode at Γ is 109 cm⁻¹, with 80% of its kinetic energy on O (27% on O4 and 26% on O5) and 17% on P; and the lowest mode of the waves that double the cell, at q = (0, 0, 3/2), is 72 cm⁻¹, moving the atoms mostly perpendicular to c, with 58% of its kinetic energy on O (20% on O4 and 15% on O2), 27% on P and 15% on Si.", "A separate calculation of its harmonic spectrum, by frozen waves, found no imaginary mode at its own wavevectors."]}, "run_times": {"this_property": ["Drawing of randomly displaced supercells: 3 s on 4 vCPUs (Intel Xeon).", "r²SCAN single point, 52 runs: from 8 s (108 atoms, 2 k-points) to 50 s (180 atoms, 6 k-points) on 16 vCPUs (AMD EPYC), summing to 14 min.", "r²SCAN DFPT permittivity and Born charges with their ground state (36 atoms, 25 k-points, further k-points of its own for the field's response): 21 s on 16 vCPUs (AMD EPYC).", "phono3py and FourPhonon, phonon Boltzmann transport with three-phonon scattering and randomly sampled four-phonon processes, after a fit of force constants to given forces (36 atoms, 225 three-phonon q-points): 12 min on 16 vCPUs (AMD EPYC).", "Together these used 7.1 vCPU-hours."]}}